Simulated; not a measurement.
{"formula": "BaB6", "space_group": "Pm-3m", "property": "the elastic constants, and the bulk, shear and Young's moduli", "method": {"name": "small strains, starting from the crystal as relaxed in vdW-DF2", "program": "VASP 6.6.1", "run_in": "vdW-DF2", "as_run": ["VASP strained the relaxed crystal, in vdW-DF2."], "in_general": "The cell is strained slightly along each independent direction, its atoms are relaxed, and the elastic constants are read from the stresses, in the ground state's own method and magnetic order. The moduli are Hill's means for a dense polycrystal at 0 K. They say how a perfect crystal gives at first, and nothing of when it yields or breaks. Our DFT code, VASP or ABINIT gives the forces and stresses, and our own scripts fit the constants to them. Outside our DFT code they also relax the atoms, and they correct VASP's stress for its cutoff."}, "notes": ["VASP strained the relaxed crystal, in vdW-DF2."], "structure": {"cell": {"a": 4.307}, "sites": [["Ba", "1a", 0, 0, 0], ["B", "6f", 0.2063, 0.5, 0.5]], "relaxed_in": "vdW-DF2", "starting_structure": "a measured one from the Crystallography Open Database"}, "values": {"bulk_modulus_in_GPa": 139, "shear_modulus_in_GPa": 125, "Young's_modulus_in_GPa": 289}, "notes_on_the_results": {"notes": ["Elastic constants in GPa (atoms relaxed under strains of about 1%): C₁₁ = 354, C₁₂ = 31.3, C₄₄ = 106.", "A polycrystal, by Hill's mean: bulk modulus 139 GPa, shear modulus 125 GPa, Young's modulus 289 GPa, Poisson's ratio 0.15."]}, "run_times": {"this_calculation": ["The learned potential PET-OMat, finite-difference Hessian to precondition DFT's relaxation, 2 runs (7 atoms): 10 to 11 s each on 4 vCPUs (AMD EPYC).", "VASP, vdW-DF2 relaxation in a fixed cell for the elastic constants, 2 runs (7 atoms, 16×16×16 k-mesh): 2.5 min (2 steps) and 4.9 min (3 steps) on 16 vCPUs.", "Together these used 2.0 vCPU-hours."]}}